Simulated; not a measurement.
{"title": "Selective deposition: Cu(dmap)₂ [bis(1-dimethylamino-2-propoxo)copper] on a layer of the inhibitor SiMe₃(NMe₂) [(dimethylamino)trimethylsilane] on methylated amorphous SiO₂ (a model of SiOCH), with 2.8 Si–CH₃ and 1.4 OH per nm²", "layer": {"each_molecule_binds_by": "SiMe₃(NMe₂) + H* → SiC₃H₉* + C₂H₇N", "molecules_in_the_full_cell": 1, "molecules_per_nm2": 0.7, "note": "The layer is taken as given here, whether or not it would form and last at a process's temperature."}, "notation": "A star marks what is bound to the surface, and an inhibitor's group is written as its formula in square brackets.", "series": [{"series": "Selective deposition: Cu(dmap)₂ [bis(1-dimethylamino-2-propoxo)copper] on a layer of SiMe₃(NMe₂) [(dimethylamino)trimethylsilane] on each surface", "what_changes": "the surface"}, {"series": "Selective deposition: each precursor on a layer of SiMe₃(NMe₂) [(dimethylamino)trimethylsilane] on methylated amorphous SiO₂ (a model of SiOCH), with 2.8 Si–CH₃ and 1.4 OH per nm²", "what_changes": "the precursor"}, {"series": "Selective deposition: Cu(dmap)₂ [bis(1-dimethylamino-2-propoxo)copper] on a layer of each inhibitor on methylated amorphous SiO₂ (a model of SiOCH), with 2.8 Si–CH₃ and 1.4 OH per nm²", "what_changes": "the inhibitor"}], "method": {"slab": "The slab was cut from a glass that the learned potential PET-MAD-S 1.6 quenched from the melt, and that r²SCAN+rVV10 relaxed to zero stress. Its lower part is held, and the cut bonds there are capped with H or OH. That potential chose which silanols to condense, and CH₃ then took the place of four of the six OH that were left. One OH lies in the open, and the other is sheltered, on a Si that also bears a CH₃. r²SCAN+rVV10 relaxed that, and found none of a learned potential's annealed forms lower. Learned potentials proposed the layer's packing. For this record DFT relaxed all but the 34 held atoms of the slab's 121 (Si₃₀C₇H₂₈O₅₆), in a periodic cell of 12.05 by 12.04 Å at 91° (1.45 nm²) that is 30 Å high.", "dft": "Plane-wave PAW DFT, with a cutoff of 540 eV (around which the plane waves fade out), the Γ point alone, Gaussian smearing of 0.01 eV and a dipole correction. Each gas is one molecule in a box, at the same cutoff. Structures were converged on r²SCAN+rVV10's own forces, to 0.05 eV/Å, or at worst 0.1, unless a doubt says otherwise, by our optimiser, in which a learned potential only chooses the next point. Each energy is then a single point with a search for lower electronic states, magnetic ones included. The values in HSE06-D3(BJ), optB88-vdW, rev-vdW-DF2 and ωB97M-V are such single points on r²SCAN+rVV10's structures, and not those methods' own minima or saddles.", "search": "The structures were proposed by the potential PET-MAD (PET-MAD-S 1.6, learned from r²SCAN without spin), with D3(BJ) added. For binding, the whole precursor was dropped on the layer from up to 32 starts, and the lowest were briefly annealed with the layer. A reaction's own start counts as bound too, unless the potential's way in to it has a hump that would hinder it. A lower start behind such a hump is noted, or listed as a reaction if it binds by over 1.8 eV. Each search's energies count from the lowest, in DFT, of a few forms of the layer alone, among them any lower one that it had itself made. These reactions were searched, unless a note says otherwise: the sort that is fastest on the clean face and up to two others, at the roomiest places that the layer leaves, and the likeliest of a few sorts of attack on the inhibitor. For each, the precursor was lowered into the layer from up to 32 starts, held with its bonds half made, and annealed. The lowest structures were climbed to saddles, or scanned along those bonds. Where the top was low, the precursor was also drawn back out by stages, to look for a higher point on its way in. DFT then converged the best path's top and its products, but didn't follow the path between them. A saddle has a negative curvature in DFT along the reacting bonds, and may have soft unstable motions besides. Where none was reached, the top is a structure that springs held, without the springs' energy, which can lie above or below the true saddle. Where the way in has a top too, the values are for the one whose free energy at 500 K is estimated to be higher, and each rate takes whichever is higher by its own method and temperature. A second learned potential also annealed some of the best structures, and its structure is used where DFT found that clearly lower. A lower pose or path, or another reaction altogether, may exist.", "states": "All of these are r²SCAN+rVV10's, unless a key names another method. An atom's number is its place in the cell, and a bonded neighbour is any atom within about 1.3 times the sum of the covalent radii, which at a saddle can be a mere contact. Energies count from the surface before the step, with any arriving gas far away. Atoms' moments are Hirshfeld's. A slab's gap and edges are those of the whole thin slab at its k-points, surface states and underside included, so they aren't the material's own. The dipole is the whole cell's, and is positive where its positive end is on top. The room above a site is the mean distance to the inhibitors' nearest heavy atom from points 1.5, 3 and 4.5 Å above it, each counted up to 6 Å. Positions are those of the precursor and the atoms that hold it, with the vacuum along +z.", "rates": "Rates are by transition-state theory, from each named method's energies on r²SCAN+rVV10's structures, with a value for each temperature. The spread is the range of the methods' logarithms. rev-vdW-DF2 and optB88-vdW are close kin, so their agreement shows little. Gases are ideal, with their translation, rigid rotation, symmetry number and spin. Calculated vibrations are r²SCAN+rVV10's harmonic ones, of the whole molecule and of the surface's light atoms that it engages. A small imaginary one counts as real, and any under 50 cm⁻¹ is raised to that. Estimated vibrations come from a rule of ours, which turns a gas's rigid motions into soft vibrations and is fitted to calculated ones, so their prefactors are only typical ones. On 919 calculated states, most of them outside that fit, it misses the free energy's thermal part by 12% on average (about 13-fold in a rate at 280 °C), and by far more with bulky ligands, so it's shifted to match a like calculated state where there is one. For a bulky precursor that is bonded or reacting on an insulator's layer, that shift instead comes from fits of ours to how tightly its structure is held, made on about 4,000 calculated states. With each face left out in turn, they miss those states' thermal part by 5% on average (about threefold in a rate at 250 °C). They're less sure in the most crowded states, and at a top that is no saddle. Every site is taken to cover 0.2 nm², to match the calculated one, to ignore its neighbours and to trap each molecule that strikes it while it's empty. Desorption follows from that by detailed balance. “At once” marks a constant over kT/h, about 10¹³ s⁻¹, where this theory fails and no spread is given. A reaction's rate is how fast an unreacted site is converted for good, if that were its only reaction. A product can fall back until its by-product leaves, or until a further step uses it up, which is assumed to take a second. Only the time that a site spends unreacted is counted, so a rate can exceed that step's. The rate includes the wait for a molecule, so it can't exceed the collisions, and methods that all reach that limit may still differ on the barrier. Tunnelling, other conformers and a weakly bound molecule's free gliding are left out, so the spread isn't the whole error. These are single steps on an ideal face, and not rates of growth."}, "known_errors": ["This method's transition states missed our check against measurements: r²SCAN+rVV10 put 18 of 19, mostly of small molecules on silicon and metals, lower against the gas than experiments do, and was off by 0.38 eV on average (76% of their mean size, or 3.7 decades in a rate at 250 °C), and rev-vdW-DF2 by 0.30 eV (59%). A second check judged r²SCAN+rVV10's mean errors by pass marks that we fixed beforehand. Its measurements are mostly of small molecules, and its desorptions mostly of weakly bound ones, near 200 K. The 55 free-energy barriers to desorption from metals were 22% off, mostly too high, which passes, but is no better than guessing one value for all (rev-vdW-DF2 was 30% off, mostly too low, and misses). Without Au and Ag r²SCAN+rVV10's error is 32%, which would miss. The 31 on bare oxides and graphite were 18% off, which passes (rev-vdW-DF2 was 29% off, and misses). The 20 prefactors of desorption were 1.5 decades off, mostly too high, which only just passes, but is no better than guessing one value for all. The 16 free-energy barriers to a first reaction on metals were 26% off, mostly too low, which misses (rev-vdW-DF2 was 26% off, mostly too low, and misses). The 14 free-energy barriers to a layer's decomposition on metals were 51% off, mostly too high, which misses, and is no better than guessing one value for all (rev-vdW-DF2 was 50% off, and misses). The worst was four times too high, in a perfect layer that left its fragments no free site, and 3 more layers gave no value. The 10 chances that a precursor reacts at a collision were 4.2 decades off, too high in 8, which misses, and is no better than guessing one value for all (rev-vdW-DF2 was 4.0 decades off, too high in 8, and misses). About half of those references are our estimates from the dose that saturates a face, whereas the calculation is for its best site. The 12 chances that H₂ or CH₄ reacts at a collision with a metal were 1.6 decades off, too high in 12, which passes (rev-vdW-DF2 was 1.0 decades off, too high in 10, and passes). The 43 full layers' densities were 27% off, which misses. On metals the outcome was right for 42 of 43 molecules that react on heating, and 18 of 27 that leave whole, which misses. Another 5 of its slowest cases hadn't ended. No rate was checked for a precursor of Mo, Ru or Hf, on a native oxide, or for any precursor on a layer.", "The layer is one packing in a small periodic cell, on an ideal slab, and a missing molecule repeats in every cell. A real layer has a range of gaps, and boundaries and dirt, and can spread aside to make room. A co-reactant can also change it, as by hydrolysing a silane's remaining ligands. So these numbers don't say whether a real film grows. No barrier in a layer has been checked against a measurement.", "Forty cases on layers were searched again, from another seed and with twice the effort. In r²SCAN+rVV10, 76 bound states moved by 0.06 eV on average (5% of the binding), and three were lower by 0.2 to 0.9 eV. 126 reactions' tops moved by 0.15 eV (13% of their mean distance from the gas's level): 12 were lower by 0.2 to 1.3 eV, and 14 higher by 0.2 to 1.0. So the fastest rate at 250 °C moved over a hundredfold on 17 of 75 faces. Both searches share their potentials and their rules for sites, and can miss the same path.", "Outside the rates, energies are electronic ones, extrapolated to no smearing, with no zero-point, thermal or entropy terms and no spin–orbit coupling. They hold for this slab and coverage, and the slab's size wasn't varied for this case.", "These are calculated steps on ideal slabs, and no forecast of whether or where a film grows, even where the methods agree. A rule that we built on such steps called 22 of 50 published cases of selective deposition rightly (44%), where always saying “no selectivity” gets 25.", "The SiOCH slab may not be in its lowest form. "], "doubts": ["This is one patch of 1.5 nm² of one glass, whose sites differ from each other and from other patches'. It has strained small rings, and hollows about 5 Å deep. Its methyls are all on top, where a real low-k film also has them inside, and often pores."], "on_the_full_layer": {"the_layer_alone": {"room_above_the_roomiest_site_Å": 6.0, "gap_eV": {"r²SCAN+rVV10": 5.81, "HSE06-D3(BJ)": 6.68}, "band_edges_from_the_vacuum_eV": {"r²SCAN+rVV10": {"highest_filled": -7.05, "lowest_empty": -1.24}, "HSE06-D3(BJ)": {"highest_filled": -7.72, "lowest_empty": -1.04}}, "dipole_e_Å": 0.0}, "binding": {"value": {"quantity": "adsorption energy of the whole precursor, which is negative where it binds", "eV": {"r²SCAN+rVV10": -0.88, "HSE06-D3(BJ)": -0.98, "optB88-vdW": -1.21, "rev-vdW-DF2": -0.79, "ωB97M-V": -1.0}, "agreement": "The slab's 5 methods with dispersion agree on the sign, and span 0.42 eV, or 48% of r²SCAN+rVV10's value."}, "held_by": "no bond or hydrogen bond, going by distances", "shortest_distances_Å": {"its Cu to the face's H": 2.62}, "height_of_its_Cu_above_the_undisturbed_layer's_highest_heavy_atom_Å": 0.2, "bader_charge_of_the_bound_molecule_e": 0.03}, "reactions": [{"sort": "exchange of its dmap with the face's O–H", "equation": "O–H* + Cu(dmap)₂ → O–Cu(dmap)* + Hdmap", "outcome": "DFT converged a saddle, which in the learned potential leads from the whole precursor to the products. On the way in between the inhibitors, the potential found no hump that lay above both its own top of the reaction and a level 1.1 eV under the gas.", "values": [{"quantity": "energy of the saddle, from the layer and the gas apart", "eV": {"r²SCAN+rVV10": -0.28, "HSE06-D3(BJ)": -0.38, "optB88-vdW": -0.6, "rev-vdW-DF2": -0.16, "ωB97M-V": -0.45}, "agreement": "The slab's 5 methods with dispersion agree on the sign, and span 0.44 eV, or 157% of r²SCAN+rVV10's value."}, {"quantity": "barrier, from the bound precursor to the saddle", "eV": {"r²SCAN+rVV10": 0.6, "HSE06-D3(BJ)": 0.61, "optB88-vdW": 0.6, "rev-vdW-DF2": 0.63, "ωB97M-V": 0.55}, "agreement": "The slab's 5 methods with dispersion span 0.08 eV, or 13% of r²SCAN+rVV10's value."}, {"quantity": "that top less the same reaction's on the clean face, each from its own reactants apart, in its own cell and at its own best site, which needn't be the same one", "eV": {"r²SCAN+rVV10": 0.71, "HSE06-D3(BJ)": 0.71, "optB88-vdW": 0.63, "rev-vdW-DF2": 0.69, "ωB97M-V": 0.69}, "agreement": "The slab's 5 methods with dispersion agree on the sign, and span 0.08 eV, or 11% of r²SCAN+rVV10's value."}, {"quantity": "reaction energy with all the products on the surface, from the layer and the gas apart", "eV": {"r²SCAN+rVV10": -0.54, "HSE06-D3(BJ)": -0.63, "optB88-vdW": -0.82, "rev-vdW-DF2": -0.34, "ωB97M-V": -0.79}, "agreement": "The slab's 5 methods with dispersion agree on the sign, and span 0.48 eV, or 89% of r²SCAN+rVV10's value."}, {"quantity": "reaction energy with its last product in the gas, from the layer and the gas apart", "eV": {"r²SCAN+rVV10": 0.72, "HSE06-D3(BJ)": 0.46, "optB88-vdW": 0.4, "rev-vdW-DF2": 0.64, "ωB97M-V": 0.54}, "agreement": "The slab's 5 methods with dispersion agree on the sign, and span 0.32 eV, or 44% of r²SCAN+rVV10's value."}], "states": [{"state": "the reaction's top", "energy_eV": -0.28, "lengths_Å": {"H108–O123": 1.06, "Cu122–O107": 2.37, "O107–H108": 1.42, "Cu122–O123": 2.13, "Cu122–N127": 2.05}, "height_of_its_Cu_above_the_undisturbed_layer's_highest_heavy_atom_Å": -0.5, "bonded_neighbours_Å": {"O107": "Si72 1.58", "H108": "O123 1.06", "Cu122": "O142 1.88, O123 2.13, N146 2.04, N127 2.05", "O123": "H108 1.06, C124 1.42, Cu122 2.13"}, "bader_charges_e": {"O107": -1.57, "H108": 0.64, "Cu122": 1.09, "O123": -1.18}, "moments_muB": {"cell": 1.0, "Cu122": 0.59, "O142": 0.15}, "gap_eV": {"r²SCAN+rVV10": 1.77, "HSE06-D3(BJ)": 3.77}, "dipole_e_Å": 0.62}, {"state": "the products on the surface", "energy_eV": -0.54, "lengths_Å": {"H108–O123": 0.98, "Cu122–O107": 1.93, "O107–H108": 1.81, "Cu122–O123": 2.74, "Cu122–N127": 2.12}, "height_of_its_Cu_above_the_undisturbed_layer's_highest_heavy_atom_Å": -1.0, "bonded_neighbours_Å": {"O107": "Si72 1.59, Cu122 1.93", "H108": "O123 0.98", "Cu122": "O142 1.86, O107 1.93, N146 2.07, N127 2.12", "O123": "H108 0.98, C124 1.42"}, "bader_charges_e": {"O107": -1.54, "H108": 0.61, "Cu122": 1.1, "O123": -1.17}, "moments_muB": {"cell": 1.0, "Cu122": 0.6, "O142": 0.14}, "gap_eV": {"r²SCAN+rVV10": 1.76, "HSE06-D3(BJ)": 3.76}, "dipole_e_Å": 0.34}, {"state": "the surface without what leaves", "energy_eV": 0.72, "lengths_Å": {"Cu122–O107": 1.79}, "height_of_its_Cu_above_the_undisturbed_layer's_highest_heavy_atom_Å": -1.6, "bonded_neighbours_Å": {"O107": "Si72 1.58, Cu122 1.79", "Cu122": "O107 1.79, O142 1.80, N146 2.00"}, "bader_charges_e": {"O107": -1.51, "Cu122": 1.07}, "moments_muB": {"cell": 1.0, "Cu122": 0.61, "O142": 0.14, "N146": 0.14}, "gap_eV": {"r²SCAN+rVV10": 1.28, "HSE06-D3(BJ)": 3.17}, "dipole_e_Å": 0.03}], "positions_Å": {"the reaction's top": "Si72 8.62 6.73 14.75; O107 7.55 6.64 15.91; H108 7.64 5.85 17.09; Cu122 6.58 7.56 17.87; O123 7.45 5.63 18.11; C124 8.66 5.71 18.86; C125 9.65 4.61 18.48; C126 9.29 7.09 18.67; N127 8.27 8.14 18.87; C128 7.89 8.26 20.29; C129 8.76 9.44 18.40; H130 8.38 5.57 19.91; H131 9.93 4.70 17.43; H132 10.55 4.69 19.09; H133 9.21 3.63 18.64; H134 9.65 7.17 17.64; H135 10.13 7.24 19.36; H136 8.77 8.53 20.89; H137 7.48 7.32 20.65; H138 7.13 9.03 20.37; H139 9.06 9.36 17.35; H140 7.95 10.16 18.49; H141 9.62 9.76 19.00; O142 5.78 9.18 18.41; C143 4.40 9.03 18.54; C144 3.72 10.39 18.54; C145 3.92 8.19 17.37; N146 4.74 6.95 17.26; C147 4.64 6.42 15.88; C148 4.28 5.93 18.20; H149 4.14 8.52 19.49; H150 4.14 11.01 19.34; H151 2.65 10.30 18.70; H152 3.90 10.89 17.58; H153 2.85 7.92 17.42; H154 4.09 8.76 16.46; H155 5.23 5.52 15.79; H156 3.59 6.21 15.64; H157 5.03 7.16 15.18; H158 4.94 5.06 18.15; H159 4.30 6.32 19.22; H160 3.25 5.62 17.96"}}, {"sort": "an attack across the Si–O bond that anchors the inhibitor", "equation": "O–[C₃H₉Si]* + Cu(dmap)₂ → O–Cu(dmap)* + [C₃H₉Si]dmap", "outcome": "DFT converged a saddle, which in the learned potential leads from the whole precursor to the products. On the way in between the inhibitors, the potential found no hump that lay above both its own top of the reaction and a level 1.1 eV under the gas.", "values": [{"quantity": "energy of the saddle, from the layer and the gas apart", "eV": {"r²SCAN+rVV10": 0.63, "HSE06-D3(BJ)": 0.6, "optB88-vdW": 0.35, "rev-vdW-DF2": 0.72, "ωB97M-V": 0.41}, "agreement": "The slab's 5 methods with dispersion agree on the sign, and span 0.37 eV, or 59% of r²SCAN+rVV10's value."}, {"quantity": "barrier, from the bound precursor to the saddle", "eV": {"r²SCAN+rVV10": 1.51, "HSE06-D3(BJ)": 1.58, "optB88-vdW": 1.56, "rev-vdW-DF2": 1.51, "ωB97M-V": 1.41}, "agreement": "The slab's 5 methods with dispersion span 0.17 eV, or 11% of r²SCAN+rVV10's value."}, {"quantity": "reaction energy with all the products on the surface, from the layer and the gas apart", "eV": {"r²SCAN+rVV10": -0.11, "HSE06-D3(BJ)": -0.21, "optB88-vdW": -0.43, "rev-vdW-DF2": 0.01, "ωB97M-V": -0.36}, "agreement": "The slab's 5 methods with dispersion lie on both sides of zero, and span 0.44 eV, or 400% of r²SCAN+rVV10's value."}, {"quantity": "reaction energy with its last product in the gas, from the layer and the gas apart", "eV": {"r²SCAN+rVV10": 0.6, "HSE06-D3(BJ)": 0.47, "optB88-vdW": 0.42, "rev-vdW-DF2": 0.5, "ωB97M-V": 0.49}, "agreement": "The slab's 5 methods with dispersion agree on the sign, and span 0.18 eV, or 30% of r²SCAN+rVV10's value."}], "states": [{"state": "the reaction's top", "energy_eV": 0.63, "lengths_Å": {"Si109–O123": 2.24, "Cu122–O106": 3.41, "Si109–O106": 1.72, "Cu122–O123": 1.89, "Cu122–N127": 2.07}, "height_of_its_Cu_above_the_undisturbed_layer's_highest_heavy_atom_Å": 0.3, "bonded_neighbours_Å": {"O106": "Si71 1.59, Si109 1.72", "Si109": "O106 1.72, O123 2.24, C118 1.87, C114 1.90, C110 1.91", "Cu122": "O142 1.84, O123 1.89, N127 2.07, N146 2.17", "O123": "C124 1.42, Cu122 1.89, Si109 2.24"}, "bader_charges_e": {"O106": -1.68, "Si109": 3.03, "Cu122": 1.08, "O123": -1.19}, "moments_muB": {"cell": 1.0, "Cu122": 0.61, "O142": 0.11}, "gap_eV": {"r²SCAN+rVV10": 1.56, "HSE06-D3(BJ)": 3.45}, "dipole_e_Å": 0.73}, {"state": "the products on the surface", "energy_eV": -0.11, "lengths_Å": {"Si109–O123": 1.67, "Cu122–O106": 1.86, "Si109–O106": 3.91, "Cu122–O123": 3.13, "Cu122–N127": 2.37}, "height_of_its_Cu_above_the_undisturbed_layer's_highest_heavy_atom_Å": -0.6, "bonded_neighbours_Å": {"O106": "Si71 1.58, Cu122 1.86", "Si109": "O123 1.67, C114 1.86, C118 1.87, C110 1.87", "Cu122": "O106 1.86, O142 1.89, N146 2.01", "O123": "C124 1.43, Si109 1.67"}, "bader_charges_e": {"O106": -1.51, "Si109": 3.04, "Cu122": 1.11, "O123": -1.41}, "moments_muB": {"cell": 1.0, "Cu122": 0.62, "O142": 0.19}, "gap_eV": {"r²SCAN+rVV10": 1.24, "HSE06-D3(BJ)": 3.28}, "dipole_e_Å": 0.84}, {"state": "the surface without what leaves", "energy_eV": 0.6, "lengths_Å": {"Cu122–O106": 1.8}, "height_of_its_Cu_above_the_undisturbed_layer's_highest_heavy_atom_Å": -1.6, "bonded_neighbours_Å": {"O106": "Si71 1.58, Cu122 1.80", "Cu122": "O142 1.79, O106 1.80, N146 2.00"}, "bader_charges_e": {"O106": -1.52, "Cu122": 1.07}, "moments_muB": {"cell": 1.0, "Cu122": 0.61, "O142": 0.14, "N146": 0.14}, "gap_eV": {"r²SCAN+rVV10": 1.29, "HSE06-D3(BJ)": 3.14}, "dipole_e_Å": 0.09}]}], "rates": {"celsius": [150, 250, 350], "gas_pressure_Pa": 10, "log10_collisions_with_a_site_per_second": [4.2, 4.1, 4.1], "the_whole_molecule": {"vibrations": "estimated", "entropy_of_adsorption_J_per_mol_K_at_250_C_and_1_bar": -213, "desorption": {"log10_prefactor_per_second_at_250_C": 19.0, "arrhenius_activation_energy_eV_at_250_C": {"r²SCAN+rVV10": 0.77, "rev-vdW-DF2": 0.68, "optB88-vdW": 1.09, "HSE06-D3(BJ)": 0.87, "ωB97M-V": 0.89}, "log10_rate_constant_per_second": {"r²SCAN+rVV10": [9.9, 11.6, 12.8], "rev-vdW-DF2": [11.0, 12.5, "at once"], "optB88-vdW": [6.0, 8.5, 10.2], "HSE06-D3(BJ)": [8.6, 10.7, 12.0], "ωB97M-V": [8.5, 10.5, 11.9], "spread": [5.0, 4.0, null]}}, "log10_share_of_sites_taken_if_it_did_not_react": {"r²SCAN+rVV10": [-5.7, -7.5, -8.7], "rev-vdW-DF2": [-6.8, -8.4, -9.4], "optB88-vdW": [-1.8, -4.4, -6.1], "HSE06-D3(BJ)": [-4.5, -6.5, -7.9], "ωB97M-V": [-4.3, -6.4, -7.7], "spread": [5.0, 4.0, 3.3]}}, "reactions": [{"equation": "O–H* + Cu(dmap)₂ → O–Cu(dmap)* + Hdmap", "vibrations": "calculated and estimated", "over_its_transition_state_from_the_bound_molecule": {"log10_prefactor_per_second_at_250_C": 12.3, "arrhenius_activation_energy_eV_at_250_C": {"r²SCAN+rVV10": 0.58, "rev-vdW-DF2": 0.61, "optB88-vdW": 0.59, "HSE06-D3(BJ)": 0.59, "ωB97M-V": 0.53}, "log10_rate_constant_per_second": {"r²SCAN+rVV10": [5.4, 6.7, 7.6], "rev-vdW-DF2": [5.0, 6.4, 7.4], "optB88-vdW": [5.3, 6.7, 7.6], "HSE06-D3(BJ)": [5.3, 6.7, 7.6], "ωB97M-V": [6.0, 7.2, 8.1], "spread": [1.0, 0.8, 0.7]}}, "log10_reverse_rate_constant_per_second": {"r²SCAN+rVV10": [10.5, 10.9, 11.2], "rev-vdW-DF2": [11.4, 11.7, 11.9], "optB88-vdW": [10.9, 11.3, 11.5], "HSE06-D3(BJ)": [10.4, 10.9, 11.2], "ωB97M-V": [9.5, 10.2, 10.6], "spread": [1.9, 1.5, 1.3]}, "desorption_of_its_by_product": {"log10_prefactor_per_second_at_250_C": 19.5, "arrhenius_activation_energy_eV_at_250_C": {"r²SCAN+rVV10": 1.13, "rev-vdW-DF2": 0.85, "optB88-vdW": 1.09, "HSE06-D3(BJ)": 0.96, "ωB97M-V": 1.19}, "log10_rate_constant_per_second": {"r²SCAN+rVV10": [6.0, 8.6, 10.4], "rev-vdW-DF2": [9.4, 11.3, 12.6], "optB88-vdW": [6.5, 9.0, 10.7], "HSE06-D3(BJ)": [8.1, 10.3, 11.7], "ωB97M-V": [5.3, 8.0, 9.9], "spread": [4.1, 3.3, 2.7]}}, "log10_chance_that_a_colliding_molecule_reacts_before_it_leaves": {"r²SCAN+rVV10": [-8.9, -7.2, -6.1], "rev-vdW-DF2": [-7.9, -6.6, -6.2], "optB88-vdW": [-5.1, -4.1, -3.5], "HSE06-D3(BJ)": [-5.7, -4.7, -4.5], "ωB97M-V": [-6.7, -5.4, -4.6], "spread": [3.8, 3.1, 2.7]}, "log10_rate_per_site_per_second_if_it_were_the_only_reaction": {"r²SCAN+rVV10": [-4.7, -3.1, -2.0], "rev-vdW-DF2": [-3.7, -2.4, -2.1], "optB88-vdW": [-0.9, 0.0, 0.6], "HSE06-D3(BJ)": [-1.5, -0.6, -0.4], "ωB97M-V": [-2.5, -1.3, -0.5], "spread": [3.8, 3.1, 2.7]}}, {"equation": "O–[C₃H₉Si]* + Cu(dmap)₂ → O–Cu(dmap)* + [C₃H₉Si]dmap, where the inhibitor's group is in square brackets", "vibrations": "estimated", "over_its_transition_state_from_the_bound_molecule": {"log10_prefactor_per_second_at_250_C": 12.3, "log10_rate_constant_per_second": {"r²SCAN+rVV10": [-5.8, -2.4, 0.0], "rev-vdW-DF2": [-5.9, -2.4, 0.0], "optB88-vdW": [-6.4, -2.8, -0.4], "HSE06-D3(BJ)": [-6.7, -3.1, -0.6], "ωB97M-V": [-4.6, -1.4, 0.8], "spread": [2.1, 1.7, 1.4]}}, "log10_rate_per_site_per_second_if_it_were_the_only_reaction": {"r²SCAN+rVV10": [-11.5, -9.8, -8.7], "rev-vdW-DF2": [-12.7, -10.8, -9.5], "optB88-vdW": [-8.2, -7.2, -6.5], "HSE06-D3(BJ)": [-11.2, -9.6, -8.5], "ωB97M-V": [-8.9, -7.8, -6.9], "spread": [4.5, 3.6, 3.0]}}]}}, "run_times": ["annealing of the layer with the learned potential PET-MAD and D3(BJ) (121 atoms): 353 s on 16 vCPUs (AMD EPYC).", "search for the precursor's poses on the layer with the learned potential PET-MAD and D3(BJ) (160 atoms): 924 s on 16 vCPUs (AMD EPYC).", "search for the precursor's reaction in the layer with the learned potential PET-MAD and D3(BJ), 2 runs (160 atoms): 2,649 to 3,431 s each on 16 vCPUs (AMD EPYC).", "r²SCAN+rVV10 relaxation of a molecule in the DFT code, with the learned potential PET-MAD choosing the steps (39 atoms): 122 s on 16 vCPUs (AMD EPYC).", "r²SCAN+rVV10 single point of a molecule in the DFT code, with a search for lower electronic states (39 atoms): 110 s on 16 vCPUs (Intel Xeon).", "r²SCAN+rVV10 relaxation, with the learned potential PET-MAD choosing the steps, 10 runs (121 to 160 atoms): 27 to 518 s each on 16 vCPUs (AMD EPYC, Intel Xeon).", "anneals by molecular dynamics, and relaxations with a learned potential, and not DFT, 3 runs (160 atoms): 179 to 210 s each on one shared H100.", "r²SCAN+rVV10 single point, with a search for lower electronic states, 8 runs (121 to 160 atoms): 78 to 332 s each on 16 vCPUs (AMD EPYC, Intel Xeon).", "r²SCAN+rVV10 search for a saddle in the DFT code, with the learned potential PET-MAD choosing the steps, 3 runs (160 atoms): 227 to 571 s each on 16 vCPUs (AMD EPYC, Intel Xeon).", "r²SCAN+rVV10 relaxation of a molecule in the DFT code, with the learned potential PET-MAD choosing the steps, 2 runs (20 to 32 atoms): 118 to 149 s each on 8 vCPUs (Intel Xeon).", "r²SCAN+rVV10 single point of a molecule in the DFT code, with a search for lower electronic states, 2 runs (20 to 32 atoms): 108 to 126 s each on 8 vCPUs (Intel Xeon).", "search for a free molecule's chelates with the learned potential PET-MAD and D3(BJ), 2 runs (32 atoms): 70 to 71 s each on 8 vCPUs (AMD EPYC).", "rev-vdW-DF2 single point, with a search for lower electronic states (121 atoms): 50 s on 16 vCPUs (AMD EPYC).", "optB88-vdW single point, with a search for lower electronic states (121 atoms): 70 s on 16 vCPUs (AMD EPYC).", "HSE06-D3(BJ) single point, with a search for lower electronic states (121 atoms): 13 s on one H200.", "ωB97M-V single point, with a search for lower electronic states (121 atoms): 31 s on one H200.", "rev-vdW-DF2 single point of a molecule in the DFT code, with a search for lower electronic states (39 atoms): 110 s on 16 vCPUs (Intel Xeon).", "optB88-vdW single point of a molecule in the DFT code, with a search for lower electronic states (39 atoms): 111 s on 16 vCPUs (Intel Xeon).", "HSE06-D3(BJ) single point of a molecule in the DFT code, with a search for lower electronic states, 2 runs (32 to 39 atoms): 66 to 179 s each on 16 vCPUs (Intel Xeon).", "ωB97M-V single point of a molecule in the DFT code, with a search for lower electronic states, 2 runs (32 to 39 atoms): 228 to 349 s each on 16 vCPUs (Intel Xeon).", "rev-vdW-DF2 single point of a molecule in the DFT code, with a search for lower electronic states, 2 runs (20 to 32 atoms): 69 to 105 s each on 8 vCPUs (Intel Xeon).", "optB88-vdW single point of a molecule in the DFT code, with a search for lower electronic states, 2 runs (20 to 32 atoms): 63 to 116 s each on 8 vCPUs (Intel Xeon).", "HSE06-D3(BJ) single point of a molecule in the DFT code, with a search for lower electronic states (20 atoms): 110 s on 8 vCPUs (Intel Xeon).", "ωB97M-V single point of a molecule in the DFT code, with a search for lower electronic states (20 atoms): 221 s on 8 vCPUs (Intel Xeon).", "rev-vdW-DF2 single points on 7 structures in the DFT code, with a search for lower electronic states (160 atoms): 471 s on 16 vCPUs (AMD EPYC).", "optB88-vdW single points on 7 structures in the DFT code, with a search for lower electronic states (160 atoms): 805 s on 16 vCPUs (AMD EPYC).", "HSE06-D3(BJ) single points on 7 structures in the DFT code, with a search for lower electronic states (160 atoms): 5,930 s on 16 vCPUs (Intel Xeon).", "ωB97M-V single points on 7 structures in the DFT code, with a search for lower electronic states (160 atoms): 17,887 s on 16 vCPUs (Intel Xeon).", "r²SCAN+rVV10 force constants by finite differences in the DFT code, 5 runs (39 to 160 atoms): 110 to 4,879 s each on 16 vCPUs (AMD EPYC, Intel Xeon)."]}